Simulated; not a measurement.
{"formula": "ScV3O9", "space_group": "C2/c", "property": "large polarons", "method": {"name": "r²SCAN, by Fröhlich's model and Feynman's solution of it, from the band masses, the Born charges and the vibrations at Γ", "program": "dft", "known_error": "In our tests on six simple semiconductors and halides, the electrons' coupling lay within 20% of the value that follows from measurements in five (listed by Devreese, arXiv:cond-mat/0004497) and was half of it in CuCl (whose measured phonon we took from memory), and holes, edges of d or f bands and compounds of Pb, Bi or Po weren't tested."}, "notes": ["Masses are in electron masses, at the polar phonons' energy from each band edge, and α is the Fröhlich coupling. The model leaves out short-range forces, which can trap a carrier whatever its α.", "Here k is in the reciprocal vectors of the cell that is given.", "The remaining notes are on the crystal's structure and ground state.", "In our tests on thirteen oxides of pentavalent V, the gap in r²SCAN was from 13% narrower than the measured one to 30% wider, and more often wider."], "caution": "Some of these results are doubtful; see the notes after them.", "values": {"electron_frohlich_coupling": 3.27, "electron_polaron_binding_meV": 268, "electron_polaron_mass_m_e": 4.5, "hole_frohlich_coupling": null, "hole_polaron_binding_meV": null, "hole_polaron_mass_m_e": null, "mean_longitudinal_polar_phonon_meV": 78}, "structure": {"cell": {"a": 14.39, "b": 7.134, "c": 10.293, "beta": 125.99}, "sites": [["Sc", "4c", 0.25, 0.25, 0], ["V", "4e", 0, 0.4683, 0.25], ["V", "8f", 0.1172, 0.1023, 0.1774], ["O", "4a", 0, 0, 0], ["O", "8f", 0.0698, 0.3236, 0.1935], ["O", "8f", 0.0976, 0.3986, 0.9019], ["O", "8f", 0.1575, 0.0309, 0.8341], ["O", "8f", 0.2251, 0.1281, 0.1627]], "relaxed_in": "r²SCAN", "starting_structure": "a calculated one from the Alexandria database"}, "ground_state": {"method": "r²SCAN", "program": "dft", "energy_above_hull_meV_per_atom": 0, "magnetic_order": "none"}, "notes_on_the_results": {"notes": ["ε∞ is 3.72 and ε₀ is 10.6, and 1/ε∞ − 1/ε₀, as a mean over directions, is 0.175. The longitudinal polar modes that screen most lie between 37 and 129 meV. One mean stands for them only roughly.", "Electrons, at Γ: the conductivity mass is 2.1, and α uses ⟨√m⟩² = 1.8. Summed over the polar modes, α is 3.27, and with a mean phonon of 78 meV the length √(ħ/2mω) is 5.2 Å. The polaron is bound by 268 meV, and its mass is 4.5. So heavy a carrier, with so short a length, may really be a small polaron, which this model doesn't describe.", "Holes, at a point near k = (0, 0.36, 0): the conductivity mass is 18, and α uses ⟨√m⟩² = 11. Summed over the polar modes, α is 7.85, and with a mean phonon of 79 meV the length √(ħ/2mω) is 2.1 Å. The polaron is bound by 741 meV, and its mass is 540. By direction and band, the masses run from about 7.6 to 23 or more, so one mass stands for them only roughly. The polaron's binding and mass are unsure, since so strongly coupled a carrier may well trap itself and hop, which a large polaron's model doesn't describe. The conductivity mass and the polaron's mass are unsure, since they depend on how the band is interpolated and averaged between the calculated directions. None of these numbers for the holes counts as a value, since in r²SCAN another valley at the zone-boundary point k = (1, 0, 0), or a flat stretch of the band, lies within 0.05 eV of their edge, and the model leaves that out.", "Each band within 0.12 eV of an edge is calculated out to 0.4 Å⁻¹ from it, and interpolated smoothly between the calculated directions. The conductivity mass is from the carriers' mean squared speed in those bands, by Boltzmann's weights. Their kT is set to two fifths of the phonons' energy, so that a parabolic band's current would be carried at that energy.", "For the coupling and the range of masses, a band is taken as a parabola in each direction, which understates α and the polaron's mass where it flattens further out. Where it doesn't reach the phonons' energy, the parabola is fitted where it comes nearest to that, and is rough. In the coupling, a split-off band counts by its Boltzmann factor at 300 K, or is left out if it's over 0.04 eV away and flat in some direction. A polaron's mass is the conductivity mass times the factor that Feynman's whole solution gives for the ellipsoid that best fits its band."]}, "run_times": {"this_property": ["r²SCAN DFPT Γ-point phonons, permittivity and Born charges with their ground state (26 atoms, 24 k-points, further k-points of its own for the field's response): 57 s on 16 vCPUs (AMD EPYC).", "r²SCAN single point with band energies, 2 runs (26 atoms, 24 k-points): 16 s (bands at 105 k-points) and 23 s (bands at 197 k-points) on 16 vCPUs (AMD EPYC).", "r²SCAN single point with band energies, 3 runs (26 atoms, 24 k-points): from 11 s (bands at 1 k-point) to 23 s (bands at 5 k-points) on 4 vCPUs (AMD EPYC), summing to 56 s.", "Together these used 29 vCPU-minutes."]}}